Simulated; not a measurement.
{"formula": "ScHf5", "space_group": "Cm", "property": "orbital make-up of the electronic states", "method": {"name": "r²SCAN, with Löwdin's projections of the states", "program": "our DFT code", "known_error": "In our tests on 61 crystals, our DFT code and VASP agreed within 0.05 eV on a centre and 1 point on a share nine times in ten, but another choice of orbitals often changes a share by 10 to 60% of itself, and typically moves a centre by 0.1 eV, or by 0.3 for an early metal's d and 0.7 for a metal's p."}, "notes": ["Our DFT code projects the states on free atoms' orbitals, made orthogonal by Löwdin's method, and our own script averages over energy, so counts and shares are approximate.", "A shell's centre is the mean energy of the middle 80% of its filled states, over all its element's atoms, and its marks are the means around their 10% and 90% points. Its count includes its share of the bonds, so a formally empty shell has one too.", "Energies are from the Fermi level, and states are counted down to −17 eV. A shell may have gaps between its marks, so its centre is a mean and needn't be a level. Weight in a distant band can pull a mark far out, and the centre too.", "Densities of states are of both spins, and are converged to about 5%, except beside narrow peaks and in dips. Those at the Fermi level are averaged over about 0.1 eV, so beside a steep edge they take in its tail.", "The rest of the states lies in shells that aren't named, such as most elements' outer s, or in no orbital, as between the atoms. Most metals' empty p shells aren't projected on, so their neighbours' counts and shares take in part of that weight.", "The d shell of Sc is wide enough to take in part of the neighbours' states, so its weight in the filled states and at the Fermi level can be too high.", "These states are calculated without spin–orbit coupling, which would split Hf 5d."], "structure": {"cell": {"a": 11.519, "b": 3.206, "c": 7.517, "beta": 103.11}, "sites": [["Sc", "2a", 0, 0, 0], ["Hf", "2a", 0.0556, 0, 0.6114], ["Hf", "2a", 0.3318, 0, 0.6676], ["Hf", "2a", 0.3905, 0, 0.282], ["Hf", "2a", 0.6696, 0, 0.3363], ["Hf", "2a", 0.7242, 0, 0.9476]], "relaxed_in": "r²SCAN", "starting_structure": "a calculated one from the Alexandria database"}, "values": {"filled_shells": {"Sc 3d": {"electrons_per_atom": 1.8, "centre_eV": -1.24, "lower_mark_eV": -3.0, "upper_mark_eV": -0.3}, "Hf 5d": {"electrons_per_atom": 3.1, "centre_eV": -1.58, "lower_mark_eV": -3.3, "upper_mark_eV": -0.4}}, "states_at_the_fermi_level_per_eV_per_atom": 0.64, "mean_states_per_eV_per_atom_in_ranges_from_the_fermi_level": {"−1.5 to 0 eV": 1.1, "−0.3 to 0 eV": 0.67, "0 to 0.3 eV": 0.65, "0 to 1.5 eV": 1.29}, "shares_at_the_fermi_level_percent": {"Hf 5d": 73, "Sc 3d": 14, "the rest": 13}, "states_at_the_fermi_level_per_eV_per_atom_of_its_element": {"Sc 3d": 0.54, "Hf 5d": 0.56}}, "ground_state": {"method": "r²SCAN", "program": "our DFT code", "energy_above_hull_meV_per_atom": 6, "magnetic_order": "none"}, "notes_on_the_results": {"notes": ["Within 1.5 eV of the Fermi level the density of states, per eV and atom and averaged over about 0.1 eV, is highest (1.75) at +1.25 eV. Within 1.5 eV of the Fermi level it is lowest (0.63) at −0.05 eV.", "The remaining notes are on the crystal's structure and ground state.", "The crystal lies 6 meV per atom above another structure of this formula, one from the Materials Project in space group P-62m."]}, "run_times": {"this_property": ["Our DFT code, r²SCAN single point with density of states (6 atoms, 720 k-points, 3,969-point k-mesh for the density of states): 2.0 min on 16 vCPUs (AMD EPYC)."]}}